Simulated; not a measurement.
{"formula": "Ag7Nb(SO4)6", "space_group": "R-3", "property": "relaxed structure and formation energy", "method": {"name": "r²SCAN", "program": "dft", "known_error": "On oxides and halides in our tests, it missed measured formation enthalpies by 0.07 eV per atom and volumes by 1% on average. Its competing phases and elements may have used any of our builds. Put on one zero, their energies agreed within 0.13 meV per atom in nine of ten, but about one magnetic run in fifty ended in another state."}, "notes": ["A learned potential took the relaxation's first steps, and DFT finished it. No distortion of lower symmetry was looked for, except any that an order of spins or orbitals brings, so the crystal may be unstable against one.", "The hull is built from a list of measured and predicted phases of these elements, in the same method. Most of those were relaxed by a learned potential and then loosely by DFT, which in a few left the potential's cell as it was.", "In our tests the cohesive energies of 22 transition metals missed by 0.4 eV per atom on average, and a compound carries its elements' errors in proportion.", "A label such as Ag1 counts that element's sites, in the structure's order.", "Our list of phases has no other structure of this formula, so none was compared.", "r²SCAN puts Cu's and Ag's filled d levels too high, so such a compound's gap is typically 0.8 to 1.5 eV too narrow, and can close."], "values": {"formation_energy_eV_per_atom": -1.257, "energy_above_hull_meV_per_atom": 0, "cohesive_energy_eV_per_atom": 4.22, "band_gap_eV": 1.88, "gap_is_direct": false, "least_direct_gap_eV": 1.93, "density_g_per_cm3": 4.56, "volume_Å3_per_atom": 13.66, "magnetic_order": "none", "dimensions_of_bonding": 3, "is_polar": false, "nearest_neighbours_Å": {"S–O": 1.46, "Nb–O": 1.96, "Ag–O": 2.42}, "neighbours": {"Ag1 and Ag2": "6 O at 2.42 to 2.71 Å [AgO₆ octahedron, uneven bonds, angles 73 to 121°]", "Nb": "6 O at 1.96 Å [NbO₆ octahedron]", "S": "4 O (2 at 1.46, 1 at 1.48 and 1 at 1.55 Å)", "O1 and O4": "1 S at 1.46 Å and 2 Ag at 2.42 to 2.56 Å", "O2": "1 S at 1.48 Å and 3 Ag (1 at 2.44, 1 at 2.50 and 1 at 2.71 Å)", "O3": "1 S at 1.55 Å and 1 Nb at 1.96 Å (S–O–Nb 145°)"}, "shortest_distances_of_other_pairs_Å": {"Ag–Ag": 3.72}, "lowest_mixture_of_other_formulas": [{"formula": "Ag2SO4", "space_group": "Fddd", "share_of_atoms": 0.461, "formation_energy_eV_per_atom": -0.986, "structure_is_from": "the Materials Project"}, {"formula": "Ag2S2O7", "space_group": "P-1", "share_of_atoms": 0.289, "formation_energy_eV_per_atom": -1.082, "structure_is_from": "the Materials Project"}, {"formula": "Nb2O2(SO4)3", "space_group": "Pna2_1", "share_of_atoms": 0.25, "formation_energy_eV_per_atom": -1.872, "structure_is_from": "the Materials Project"}], "energy_above_that_mixture_meV_per_atom": -21}, "structure": {"cell": {"a": 14.078, "c": 9.073}, "sites": [["Ag", "3a", 0, 0, 0], ["Ag", "18f", 0.0558, 0.4509, 0.7882], ["Nb", "3b", 0, 0, 0.5], ["S", "18f", 0.0259, 0.1976, 0.7304], ["O", "18f", 0.014, 0.7296, 0.318], ["O", "18f", 0.0165, 0.8496, 0.1226], ["O", "18f", 0.0274, 0.9013, 0.377], ["O", "18f", 0.0878, 0.5655, 0.3866]], "relaxed_in": "r²SCAN", "before_relaxation": {"source": "a guess, made by putting other elements into another crystal's structure, and relaxing or resizing it with learned potentials", "space_group": "R-3", "cell": {"a": 14.18, "c": 8.926}, "sites": [["Ag", "3a", 0, 0, 0], ["Ag", "18f", 0.058, 0.4534, 0.7851], ["Nb", "3b", 0, 0, 0.5], ["S", "18f", 0.0263, 0.1976, 0.7301], ["O", "18f", 0.012, 0.7303, 0.3231], ["O", "18f", 0.0153, 0.8464, 0.119], ["O", "18f", 0.0285, 0.9033, 0.3741], ["O", "18f", 0.0899, 0.567, 0.3865]]}}, "notes_on_the_results": {"notes": ["Through its 6 O, Ag1 shares edges with 6 Ag, and corners with 6 S. Through its 6 O, Ag2 shares edges with 3 Ag, and corners with 2 Ag (Ag–O–Ag 109°) and 6 S. Through its 6 O, Nb shares corners with 6 S. Through its 4 O, S shares corners with 7 Ag and 1 Nb.", "The formation energy is relative to fcc Ag, bcc Nb, orthorhombic S₈ and O₂ molecules.", "The relaxed crystal is itself among the listed phases, one built by analogy with a form of K₇NbS₆O₂₄.", "No moments survive from a start with parallel spins.", "The band gap is indirect, from a point near k = (0.94, −0.11, 0.27) to the zone-boundary point k = (0, 1, 0.5). The least direct gap lies at a point near k = (0.32, −0.16, 0.6). Here k is in the reciprocal axes of the conventional cell."]}, "run_times": {"relaxation_and_ground_state": ["The learned potential PET-MAD, first guess at the structure, which DFT may not use (38 atoms): 18 s on 4 vCPUs (AMD EPYC).", "r²SCAN single point, 2 runs (38 atoms): 12 s (3×3×3 k-mesh, spin-polarised) and 13 s (100 k-points) on 16 vCPUs (AMD EPYC).", "r²SCAN relaxation (38 atoms, 3×3×3 k-mesh, 7 steps): 17 s on 16 vCPUs (AMD EPYC).", "r²SCAN single point with band energies, 3 runs (38 atoms, 3×3×3 k-mesh): from 10 s (bands at 19 k-points) to 18 s (bands at 48 k-points) on 16 vCPUs (AMD EPYC), summing to 43 s.", "Together these used 24 vCPU-minutes."]}}